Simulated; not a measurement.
{"series": "Core levels of the products of the adsorption of the methylaluminium chlorides on Mo(110), with half a layer of O in threefold hollows (2×1)", "what_changes": "the number of Cl", "about": "These values are gathered from the members' own records, and the series may have further members that aren't given here. A pair of members is compared in the methods that have both. The methods disagree on it if two put it in opposite orders, each by more than any stated margin, and it's otherwise too close to tell if one is within that margin. Signs are counted likewise. A percentage is null where the mean size is within the margin. Agreement between methods doesn't show that they're right.", "quantities": [{"quantity": "Al 2p3/2 binding energy from the Fermi level, in eV", "methods_and_checks": ["Plane-wave PAW DFT in VASP 6.6.1, as the difference of total energies with and without a core hole, corrected on a surface for the hole's periodic images. Each functional takes the same structure, which r²SCAN+rVV10 in our DFT code relaxed, mostly from a learned potential's proposal. Each element's binding energies are tied to one measured line, so the functionals' agreement on their size shows little, and it's their changes between members that test them. The runs have a frozen core, and on our test molecules r²SCAN's 2p shifts of Al, Si, P and S were on average 6 to 7% larger than all-electron PySCF's, by up to 0.6 eV, and some metals' were off by as large a share or more. A small shift whose initial- and final-state parts nearly cancel can be off by a larger one. A member with unlike atoms of an element gives the sort that its note names. Unless the quantity names an element, that atom can be of another element from one member to the next, as the one that binds comes first. Outside metals each face has its own zero, its vacuum level, so a change of binding energy between faces includes that of their potentials, and spectra wouldn't show it as it stands. Members can differ in their site and coverage, and their own records have the known errors."], "members": [{"member": "AlMe3", "note": "2p3/2 of Al in C2H6Al, bonded to 2 C, and to 2 O of the surface; its sort is unchecked against measurements", "r²SCAN": 73.18, "RPBE": 73.21, "PBEsol": 73.09}, {"member": "AlMe2Cl", "note": "2p3/2 of Al in CH3AlCl, bonded to C and Cl, and to 2 O of the surface; its sort is unchecked against measurements", "r²SCAN": 74.3, "RPBE": 74.26, "PBEsol": 74.14}, {"member": "AlCl3", "note": "2p3/2 of Al in AlCl2, bonded to 2 Cl, and to 2 O of the surface; its sort is unchecked against measurements", "r²SCAN": 74.7, "RPBE": 74.62, "PBEsol": 74.48}], "agreement": {"margin": 0.1, "all methods": {"on_each_member's_sign": {"agree": 3, "disagree": 0}, "on_each_pair's_order": {"agree": 3, "disagree": 0}}, "RPBE against r²SCAN": {"on_each_member's_sign": {"agree": 3, "disagree": 0}, "on_each_pair's_order": {"agree": 3, "disagree": 0}, "mean_difference": -0.03, "mean_absolute_difference_as_percent_of_the_mean_size": 0.1, "mean_absolute_difference_in_changes_between_members_as_percent_of_their_mean_size": 7.2}, "PBEsol against r²SCAN": {"on_each_member's_sign": {"agree": 3, "disagree": 0}, "on_each_pair's_order": {"agree": 3, "disagree": 0}, "mean_difference": -0.157, "mean_absolute_difference_as_percent_of_the_mean_size": 0.2, "mean_absolute_difference_in_changes_between_members_as_percent_of_their_mean_size": 8.6}}}, {"quantity": "shift of the named atom's line from the free molecule's, in eV", "methods_and_checks": ["Plane-wave PAW DFT in VASP 6.6.1, as the difference of total energies with and without a core hole, corrected on a surface for the hole's periodic images. Each functional takes the same structure, which r²SCAN+rVV10 in our DFT code relaxed, mostly from a learned potential's proposal. Each element's binding energies are tied to one measured line, so the functionals' agreement on their size shows little, and it's their changes between members that test them. The runs have a frozen core, and on our test molecules r²SCAN's 2p shifts of Al, Si, P and S were on average 6 to 7% larger than all-electron PySCF's, by up to 0.6 eV, and some metals' were off by as large a share or more. A small shift whose initial- and final-state parts nearly cancel can be off by a larger one. A member with unlike atoms of an element gives the sort that its note names. Unless the quantity names an element, that atom can be of another element from one member to the next, as the one that binds comes first. Outside metals each face has its own zero, its vacuum level, so a change of binding energy between faces includes that of their potentials, and spectra wouldn't show it as it stands. Members can differ in their site and coverage, and their own records have the known errors."], "members": [{"member": "AlMe3", "note": "2p3/2 of Al in C2H6Al, bonded to 2 C, and to 2 O of the surface; counted from free AlMe3's Al bonded to 3 C; its sort is unchecked against measurements", "r²SCAN": -1.06, "RPBE": -1.17, "PBEsol": -1.08}, {"member": "AlMe2Cl", "note": "2p3/2 of Al in CH3AlCl, bonded to C and Cl, and to 2 O of the surface; counted from free AlMe2Cl's Al bonded to 2 C and Cl; its sort is unchecked against measurements", "r²SCAN": -1.06, "RPBE": -1.18, "PBEsol": -1.08}, {"member": "AlCl3", "note": "2p3/2 of Al in AlCl2, bonded to 2 Cl, and to 2 O of the surface; counted from free AlCl3's Al bonded to 3 Cl; its sort is unchecked against measurements", "r²SCAN": -2.85, "RPBE": -2.87, "PBEsol": -2.77}], "agreement": {"margin": 0.1, "all methods": {"on_each_member's_sign": {"agree": 3, "disagree": 0}, "on_each_pair's_order": {"agree": 2, "disagree": 0, "too_close_to_tell": 1}}, "RPBE against r²SCAN": {"on_each_member's_sign": {"agree": 3, "disagree": 0}, "on_each_pair's_order": {"agree": 2, "disagree": 0, "too_close_to_tell": 1}, "mean_difference": -0.0833, "mean_absolute_difference_as_percent_of_the_mean_size": 5.0, "mean_absolute_difference_in_changes_between_members_as_percent_of_their_mean_size": 5.6}, "PBEsol against r²SCAN": {"on_each_member's_sign": {"agree": 3, "disagree": 0}, "on_each_pair's_order": {"agree": 2, "disagree": 0, "too_close_to_tell": 1}, "mean_difference": 0.0133, "mean_absolute_difference_as_percent_of_the_mean_size": 2.4, "mean_absolute_difference_in_changes_between_members_as_percent_of_their_mean_size": 5.6}}}, {"quantity": "C 1s binding energy from the Fermi level, in eV", "methods_and_checks": ["Plane-wave PAW DFT in VASP 6.6.1, as the difference of total energies with and without a core hole, corrected on a surface for the hole's periodic images. Each functional takes the same structure, which r²SCAN+rVV10 in our DFT code relaxed, mostly from a learned potential's proposal. Each element's binding energies are tied to one measured line, so the functionals' agreement on their size shows little, and it's their changes between members that test them. The runs have a frozen core, and on our test molecules r²SCAN's 2p shifts of Al, Si, P and S were on average 6 to 7% larger than all-electron PySCF's, by up to 0.6 eV, and some metals' were off by as large a share or more. A small shift whose initial- and final-state parts nearly cancel can be off by a larger one. A member with unlike atoms of an element gives the sort that its note names. Unless the quantity names an element, that atom can be of another element from one member to the next, as the one that binds comes first. Outside metals each face has its own zero, its vacuum level, so a change of binding energy between faces includes that of their potentials, and spectra wouldn't show it as it stands. Members can differ in their site and coverage, and their own records have the known errors."], "members": [{"member": "AlMe3", "note": "1s of C in CH3, bonded to 3 H, and to 3 Mo of the surface; its sort is unchecked against measurements", "r²SCAN": 283.71, "RPBE": 283.8, "PBEsol": 283.86}, {"member": "AlMe2Cl", "note": "1s of C in CH3, bonded to 3 H, and to 3 Mo of the surface; its sort is unchecked against measurements", "r²SCAN": 283.73, "RPBE": 283.82, "PBEsol": 283.88}], "agreement": {"margin": 0.1, "all methods": {"on_each_member's_sign": {"agree": 2, "disagree": 0}, "on_each_pair's_order": {"agree": 0, "disagree": 0, "too_close_to_tell": 1}}, "RPBE against r²SCAN": {"on_each_member's_sign": {"agree": 2, "disagree": 0}, "on_each_pair's_order": {"agree": 0, "disagree": 0, "too_close_to_tell": 1}, "mean_difference": 0.09, "mean_absolute_difference_as_percent_of_the_mean_size": 0.0, "mean_absolute_difference_in_changes_between_members_as_percent_of_their_mean_size": null}, "PBEsol against r²SCAN": {"on_each_member's_sign": {"agree": 2, "disagree": 0}, "on_each_pair's_order": {"agree": 0, "disagree": 0, "too_close_to_tell": 1}, "mean_difference": 0.15, "mean_absolute_difference_as_percent_of_the_mean_size": 0.1, "mean_absolute_difference_in_changes_between_members_as_percent_of_their_mean_size": null}}}, {"quantity": "shift from the substrate's own line, of a surface atom that the species has changed, in eV", "methods_and_checks": ["Plane-wave PAW DFT in VASP 6.6.1, as the difference of total energies with and without a core hole, corrected on a surface for the hole's periodic images. Each functional takes the same structure, which r²SCAN+rVV10 in our DFT code relaxed, mostly from a learned potential's proposal. Each element's binding energies are tied to one measured line, so the functionals' agreement on their size shows little, and it's their changes between members that test them. The runs have a frozen core, and on our test molecules r²SCAN's 2p shifts of Al, Si, P and S were on average 6 to 7% larger than all-electron PySCF's, by up to 0.6 eV, and some metals' were off by as large a share or more. A small shift whose initial- and final-state parts nearly cancel can be off by a larger one. A member with unlike atoms of an element gives the sort that its note names. Unless the quantity names an element, that atom can be of another element from one member to the next, as the one that binds comes first. Outside metals each face has its own zero, its vacuum level, so a change of binding energy between faces includes that of their potentials, and spectra wouldn't show it as it stands. Members can differ in their site and coverage, and their own records have the known errors."], "members": [{"member": "AlMe3", "note": "3d5/2 of surface Mo bonded to O and 10 Mo, and to C of the species; its sort is unchecked against measurements", "r²SCAN": 0.26, "RPBE": 0.22, "PBEsol": 0.21}, {"member": "AlMe2Cl", "note": "3d5/2 of surface Mo bonded to O and 10 Mo, and to C of the species; its sort is unchecked against measurements", "r²SCAN": 0.09, "RPBE": 0.05, "PBEsol": 0.06}, {"member": "AlCl3", "note": "3d5/2 of surface Mo bonded to O and 10 Mo, and to Cl of the species; its sort is unchecked against measurements", "r²SCAN": 0.23, "RPBE": 0.18, "PBEsol": 0.18}], "agreement": {"margin": 0.1, "all methods": {"on_each_member's_sign": {"agree": 2, "disagree": 0, "too_close_to_tell": 1}, "on_each_pair's_order": {"agree": 2, "disagree": 0, "too_close_to_tell": 1}}, "RPBE against r²SCAN": {"on_each_member's_sign": {"agree": 2, "disagree": 0, "too_close_to_tell": 1}, "on_each_pair's_order": {"agree": 2, "disagree": 0, "too_close_to_tell": 1}, "mean_difference": -0.0433, "mean_absolute_difference_as_percent_of_the_mean_size": 22.4, "mean_absolute_difference_in_changes_between_members_as_percent_of_their_mean_size": 5.9}, "PBEsol against r²SCAN": {"on_each_member's_sign": {"agree": 2, "disagree": 0, "too_close_to_tell": 1}, "on_each_pair's_order": {"agree": 2, "disagree": 0, "too_close_to_tell": 1}, "mean_difference": -0.0433, "mean_absolute_difference_as_percent_of_the_mean_size": 22.4, "mean_absolute_difference_in_changes_between_members_as_percent_of_their_mean_size": 11.8}}}, {"quantity": "Cl 2p3/2 binding energy from the Fermi level, in eV", "methods_and_checks": ["Plane-wave PAW DFT in VASP 6.6.1, as the difference of total energies with and without a core hole, corrected on a surface for the hole's periodic images. Each functional takes the same structure, which r²SCAN+rVV10 in our DFT code relaxed, mostly from a learned potential's proposal. Each element's binding energies are tied to one measured line, so the functionals' agreement on their size shows little, and it's their changes between members that test them. The runs have a frozen core, and on our test molecules r²SCAN's 2p shifts of Al, Si, P and S were on average 6 to 7% larger than all-electron PySCF's, by up to 0.6 eV, and some metals' were off by as large a share or more. A small shift whose initial- and final-state parts nearly cancel can be off by a larger one. A member with unlike atoms of an element gives the sort that its note names. Unless the quantity names an element, that atom can be of another element from one member to the next, as the one that binds comes first. Outside metals each face has its own zero, its vacuum level, so a change of binding energy between faces includes that of their potentials, and spectra wouldn't show it as it stands. Members can differ in their site and coverage, and their own records have the known errors."], "members": [{"member": "AlMe2Cl", "note": "2p3/2 of Cl in CH3AlCl, bonded to Al, and to Mo of the surface; its sort is unchecked against measurements", "r²SCAN": 199.33, "RPBE": 199.33, "PBEsol": 199.31}, {"member": "AlCl3", "note": "2p3/2 of Cl, bonded to 3 Mo of the surface; its sort is unchecked against measurements", "r²SCAN": 198.98, "RPBE": 199.04, "PBEsol": 199.09}], "agreement": {"margin": 0.1, "all methods": {"on_each_member's_sign": {"agree": 2, "disagree": 0}, "on_each_pair's_order": {"agree": 1, "disagree": 0}}, "RPBE against r²SCAN": {"on_each_member's_sign": {"agree": 2, "disagree": 0}, "on_each_pair's_order": {"agree": 1, "disagree": 0}, "mean_difference": 0.03, "mean_absolute_difference_as_percent_of_the_mean_size": 0.0, "mean_absolute_difference_in_changes_between_members_as_percent_of_their_mean_size": 17.1}, "PBEsol against r²SCAN": {"on_each_member's_sign": {"agree": 2, "disagree": 0}, "on_each_pair's_order": {"agree": 1, "disagree": 0}, "mean_difference": 0.045, "mean_absolute_difference_as_percent_of_the_mean_size": 0.0, "mean_absolute_difference_in_changes_between_members_as_percent_of_their_mean_size": 37.1}}}]}